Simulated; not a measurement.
{"formula": "LiCaRhH6", "space_group": "F-43m", "property": "relaxed structure and formation energy", "method": {"name": "r²SCAN", "program": "dft", "known_error": "On compounds other than oxides and halides in our tests, it missed measured formation enthalpies by 0.06 eV per atom and volumes by 1.6% on average. Its competing phases and elements may have used any of our builds. Put on one zero, their energies agreed within 0.13 meV per atom in nine of ten, but about one magnetic run in fifty ended in another state."}, "notes": ["A learned potential took the relaxation's first steps, and DFT finished it. No distortion of lower symmetry was looked for, except any that an order of spins or orbitals brings, so the crystal may be unstable against one.", "The hull is built from a list of measured and predicted phases of these elements, in the same method. Most of those were relaxed by a learned potential and then loosely by DFT, which in a few left the potential's cell as it was.", "In our tests the cohesive energies of 22 transition metals missed by 0.4 eV per atom on average, and a compound carries its elements' errors in proportion.", "The formation energy leaves out zero-point energy, which matters with so much hydrogen.", "The formation energy is relative to bcc Li, fcc Ca, fcc Rh and H₂ molecules.", "Our list of phases has no other structure of this formula, so none was compared.", "The gap in r²SCAN is typically 20 to 30% too narrow, by our tests."], "values": {"formation_energy_eV_per_atom": -0.576, "energy_above_hull_meV_per_atom": 0, "cohesive_energy_eV_per_atom": 3.14, "band_gap_eV": 3.39, "gap_is_direct": false, "least_direct_gap_eV": 3.6, "density_g_per_cm3": 3.05, "volume_Å3_per_atom": 9.44, "magnetic_order": "none", "dimensions_of_bonding": 3, "is_polar": false, "nearest_neighbours_Å": {"Rh–H": 1.65, "Ca–H": 2.47, "Li–H": 2.47}, "neighbours": {"Li": "12 H at 2.47 Å [LiH₁₂ cuboctahedron]", "Ca": "12 H at 2.47 Å [CaH₁₂ cuboctahedron]", "Rh": "6 H at 1.65 Å [RhH₆ octahedron]", "H": "1 Rh at 1.65 Å, 2 Li at 2.47 Å and 2 Ca at 2.47 Å"}, "shortest_distances_of_other_pairs_Å": {"Li–Rh": 3.02, "Ca–Rh": 3.02, "Li–Ca": 3.49}, "lowest_mixture_of_other_formulas": [{"formula": "Ca3Rh2H12", "space_group": "P-3m1", "share_of_atoms": 0.63, "formation_energy_eV_per_atom": -0.587, "structure_is_by_analogy": true}, {"formula": "Li3RhH6", "space_group": "Pnma", "share_of_atoms": 0.37, "formation_energy_eV_per_atom": -0.474, "structure_is_from": "the Materials Project"}], "energy_above_that_mixture_meV_per_atom": -30}, "structure": {"cell": {"a": 6.978}, "sites": [["Li", "4a", 0, 0, 0], ["Ca", "4b", 0.5, 0.5, 0.5], ["Rh", "4c", 0.25, 0.25, 0.25], ["H", "24g", 0.0138, 0.25, 0.25]], "relaxed_in": "r²SCAN", "before_relaxation": {"source": "a calculated one, made by putting other elements into a structure from the Materials Project or the Crystallography Open Database and relaxing it with the learned potential PET-OMat", "space_group": "F-43m", "cell": {"a": 7.008}, "sites": [["Li", "4a", 0, 0, 0], ["Ca", "4b", 0.5, 0.5, 0.5], ["Rh", "4c", 0.25, 0.25, 0.25], ["H", "24g", 0.0132, 0.25, 0.25]]}}, "notes_on_the_results": {"notes": ["Through its 12 H, Li shares faces with 6 Ca and 4 Rh, and corners with 12 Li. Through its 12 H, Ca shares faces with 6 Li and 4 Rh, and corners with 12 Ca. Through its 6 H, Rh shares faces with 4 Li and 4 Ca.", "The relaxed crystal is itself among the listed phases, one from our own calculations.", "No moments survive from a start with parallel spins.", "The band gap is indirect, from a point near k = (0.47, 0.47, 0) to X. The least direct gap lies at X. Here k is in the reciprocal axes of the conventional cell."]}, "run_times": {"relaxation_and_ground_state": ["r²SCAN single point, 2 runs (9 atoms): 3 s (5×5×5 k-mesh, spin-polarised) and 4 s (432 k-points) on 4 vCPUs (AMD EPYC).", "r²SCAN relaxation (9 atoms, 5×5×5 k-mesh, 5 steps): 4 s on 4 vCPUs (AMD EPYC).", "r²SCAN single point with band energies, 3 runs (9 atoms, 5×5×5 k-mesh): from 4 s (bands at 17 k-points) to 6 s (bands at 48 k-points) on 4 vCPUs (AMD EPYC), summing to 15 s.", "Together these used 1.7 vCPU-minutes."]}}